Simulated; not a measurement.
{"formula": "NaAs", "space_group": "P2_12_12_1", "property": "vacancy", "of": {"defect": "Na vacancy", "site": ["Na", "4a", 0.1534, 0.3386, 0.7937], "charge": 0}, "method": {"name": "r²SCAN supercell, relaxed in a fixed cell", "program": "dft", "known_error": "In 25 pure metals the vacancy's energy was 0.3 eV from the measured one on average and up to 1.1 eV off, and five vacancies other than O's in compounds with a gap were 0.2 to 1.1 eV too low; no alloy or metallic compound was checked, and of magnetic compounds only two oxides, whose O vacancies were 0.3 and 0.9 eV too high."}, "notes": ["It is in a supercell of 64 atoms that repeats every 12.2 Å.", "In the compound the chemical potential of Na is at most its element's, and wherever it is lower, the vacancy costs less by as much.", "This functional tends to spread holes that may really be localised, with a distortion and a deep level, and no starting structure was made to localise a single one.", "Only the neutral defect was calculated, though in a crystal with a gap a charged one may cost less.", "An element's sites are numbered in the order in which the structure lists them."], "caution": "Some of these results are doubtful; see the notes after them.", "structure": {"cell": {"a": 5.906, "b": 6.24, "c": 10.468}, "sites": [["Na", "4a", 0.1133, 0.1003, 0.4225], ["Na", "4a", 0.1534, 0.3386, 0.7937], ["As", "4a", 0.1153, 0.5379, 0.5392], ["As", "4a", 0.1536, 0.1699, 0.1268]], "relaxed_in": "r²SCAN", "starting_structure": "a calculated one from the Materials Project"}, "values": {"formation_energy_with_its_atom_put_in_its_element_eV": 1.58, "the_same_with_no_atom_moved_eV": 1.73, "element_as": "bcc Na (space group Im-3m)", "change_of_net_moment_muB": null}, "ground_state": {"method": "r²SCAN", "program": "dft", "energy_above_hull_meV_per_atom": 0, "magnetic_order": "none"}, "notes_on_the_results": {"notes": ["Of the sites that DFT relaxed, the cheapest is Na2.", "Relaxing moves the nearest atoms: 5 As by under 0.01 Å on average; 1 Na by 0.33 Å inwards.", "It has no moment in this cell, where both spins share an odd number of electrons equally, though a lone vacancy would have at least one unpaired. The crystal's gap in r²SCAN is 0.87 eV, and the vacancy leaves 1.0 holes in the valence band or near it. Electrons or holes crowd the band of so small a cell, and an estimate of that, 0.06 eV, has been taken off the energy.", "A learned potential (PET-OMat) gave DFT its first guesses, and found no other low minimum by pushing the atoms around this vacancy. From the undistorted crystal, DFT reached the same energy. Also relaxed: Na1, 0.05 eV higher (its largest move is Na's 0.71 Å and its shortest new contact is As–Na at 3.25 Å).", "The remaining notes are on the crystal's structure and ground state.", "At its size, the gap in r²SCAN is typically 20 to 40% too narrow, by our tests, and can be under half the real one."]}, "run_times": {"this_property": ["The learned potential PET-OMat, relaxations of a supercell with a vacancy (63 atoms, 2 defect positions): 49 s on 16 vCPUs (AMD EPYC).", "r²SCAN relaxation in a fixed cell, 5 runs (9 k-points): from 41 s (64 atoms, 5 steps) to 93 s (63 atoms, 7 steps) on 16 vCPUs, summing to 4.9 min.", "r²SCAN single point, 12 runs (63 atoms): from 19 s (9 k-points) to 2.6 min (9 k-points, spin-polarised) on 16 vCPUs, summing to 12 min.", "r²SCAN single point, 2 runs (16 atoms): 13 s (36 k-points) and 24 s (108 k-points) on 4 vCPUs.", "Together these used 4.8 vCPU-hours.", "Its runs, timed or not, include those on the perfect crystal, but not any shared ones behind its element's energy."]}}